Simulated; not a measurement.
{"formula": "LiBiGe3Te5", "space_group": "R3m", "property": "relaxed structure and formation energy", "method": {"name": "r²SCAN+rVV10", "program": "dft"}, "notes": ["A learned potential took the relaxation's first steps, and DFT finished it. No distortion of lower symmetry was looked for, except any that an order of spins or orbitals brings, so the crystal may be unstable against one.", "The values with spin–orbit coupling rest on a further run, with no atom moved. All the others leave it out. In our tests on four compounds of Pb, formation energies lay 0.12 eV per atom below measured enthalpies on average without the coupling, and 0.03 below with it.", "The hull is built from a list of measured and predicted phases of these elements, in the same method. Most of those were relaxed by a learned potential and then loosely by DFT, which in a few left the potential's cell as it was.", "Without spin–orbit coupling, which lowers free atoms of Tl, Pb, Bi and Po, the cohesive energy is too high.", "A label such as Ge1 counts that element's sites, in the structure's order.", "Our list of phases has no other structure of this formula, so none was compared.", "Its two gaps alone don't show whether spin–orbit coupling has inverted the bands.", "Without spin–orbit coupling, the gap in r²SCAN+rVV10 of a compound of Pb, Bi or Po can be far wider than the real one, as it is in PbTe and Bi₂Te₃.", "With spin–orbit coupling a gap in r²SCAN+rVV10 is usually too narrow, unless the bands are inverted, so it needn't be nearer the real one than the gap without."], "values": {"formation_energy_eV_per_atom": -0.251, "energy_above_hull_meV_per_atom": 41, "cohesive_energy_eV_per_atom": 3.14, "band_gap_eV": 0.92, "gap_is_direct": false, "least_direct_gap_eV": 1.0, "density_g_per_cm3": 6.39, "volume_Å3_per_atom": 27.84, "magnetic_order": "none", "formation_energy_with_spin_orbit_eV_per_atom": -0.224, "band_gap_with_spin_orbit_eV": 0.2, "least_direct_gap_with_spin_orbit_eV": 0.34, "dimensions_of_bonding": 3, "is_polar": true, "nearest_neighbours_Å": {"Ge–Te": 2.85, "Li–Te": 2.91, "Bi–Te": 3.09}, "neighbours": {"Li": "6 Te (3 at 2.91 and 3 at 3.12 Å) [LiTe₆ octahedron, angles 86 to 94°]", "Bi": "6 Te (3 at 3.09 and 3 at 3.14 Å) [BiTe₆ octahedron, angles 85 to 94°]", "Ge1": "6 Te (3 at 2.85 and 3 at 3.19 Å)", "Ge2 and Ge3": "6 Te at 2.86 to 3.18 Å", "Te1": "3 Bi at 3.09 Å and 3 Ge at 3.17 Å", "Te2": "3 Ge at 2.86 Å and 3 Li at 3.12 Å", "Te3 and Te5": "6 Ge at 2.85 to 3.19 Å", "Te4": "3 Li at 2.91 Å and 3 Bi at 3.14 Å"}, "lowest_mixture_of_other_formulas": [{"formula": "BiGeTe3", "space_group": "P-31m", "share_of_atoms": 0.5, "formation_energy_eV_per_atom": -0.189, "structure_is_by_analogy": true}, {"formula": "GeTe", "space_group": "R-3m", "share_of_atoms": 0.3, "formation_energy_eV_per_atom": -0.069, "structure_is_from": "Alexandria"}, {"formula": "Li2Te", "space_group": "Fm-3m", "share_of_atoms": 0.15, "formation_energy_eV_per_atom": -1.178, "structure_is_from": "the Materials Project"}, {"formula": "Ge", "share_of_atoms": 0.05}], "energy_above_that_mixture_meV_per_atom": 41}, "structure": {"cell": {"a": 4.247, "c": 53.469}, "sites": [["Li", "3a", 0, 0, 0], ["Bi", "3a", 0, 0, 0.3994], ["Ge", "3a", 0, 0, 0.2047], ["Ge", "3a", 0, 0, 0.6033], ["Ge", "3a", 0, 0, 0.8056], ["Te", "3a", 0, 0, 0.1013], ["Te", "3a", 0, 0, 0.2974], ["Te", "3a", 0, 0, 0.4998], ["Te", "3a", 0, 0, 0.6959], ["Te", "3a", 0, 0, 0.8986]], "relaxed_in": "r²SCAN+rVV10", "before_relaxation": {"source": "a calculated one, made by putting other elements into a structure from the Materials Project or the Crystallography Open Database and relaxing it with the learned potential PET-OMat", "space_group": "R3m", "cell": {"a": 4.304, "c": 54.089}, "sites": [["Li", "3a", 0, 0, 0], ["Bi", "3a", 0, 0, 0.3993], ["Ge", "3a", 0, 0, 0.2059], ["Ge", "3a", 0, 0, 0.6048], ["Ge", "3a", 0, 0, 0.806], ["Te", "3a", 0, 0, 0.1011], ["Te", "3a", 0, 0, 0.2986], ["Te", "3a", 0, 0, 0.4994], ["Te", "3a", 0, 0, 0.6963], ["Te", "3a", 0, 0, 0.8989]]}}, "notes_on_the_results": {"notes": ["Through its 6 Te, Li shares edges with 6 Li, 3 Bi and 3 Ge, and corners with 3 Bi and 3 Ge. Through its 6 Te, Bi shares edges with 3 Li, 6 Bi and 3 Ge, and corners with 3 Li and 3 Ge. Through its 6 Te, Ge1 shares edges with 12 Ge, and corners with 6 Ge (Ge–Te–Ge 171°). Through its 6 Te, Ge2 shares edges with 3 Li and 9 Ge, and corners with 3 Li and 3 Ge (Ge–Te–Ge 171°). Through its 6 Te, Ge3 shares edges with 3 Bi and 9 Ge, and corners with 3 Bi and 3 Ge (Ge–Te–Ge 171°).", "The formation energy is relative to bcc Li, rhombohedral Bi, diamond Ge and trigonal Te.", "No moments survive from a start with parallel spins.", "The band gap is indirect, from a point near k = (0, 0.12, 0.61) to the zone-boundary point k = (0, 0.5, 1). The least direct gap lies at a point near k = (0.04, 0.03, 1.48). Here k is in the reciprocal axes of the conventional cell."], "on_the_method": {"known_error": "On compounds with a large volume per atom in our tests, it missed measured formation enthalpies by 0.06 eV per atom and volumes by 1.7% on average. Its competing phases and elements may have used any of our builds. Put on one zero, their energies agreed within 0.13 meV per atom in nine of ten, but about one magnetic run in fifty ended in another state."}}, "run_times": {"relaxation_and_ground_state": ["The learned potential PET-MAD, first guess at the structure, which DFT may not use (10 atoms): 13 s on 4 vCPUs (Intel Xeon).", "r²SCAN+rVV10 single point, 2 runs (10 atoms): 4 s (25 k-points) and 7 s (49 k-points, spin-polarised) on 4 vCPUs (AMD EPYC).", "r²SCAN+rVV10 relaxation (10 atoms, 49 k-points, 9 steps): 13 s on 4 vCPUs (AMD EPYC).", "r²SCAN+rVV10 relaxation (10 atoms, 169 k-points, 6 steps): 8 s on 16 vCPUs (AMD EPYC).", "r²SCAN+rVV10 single point with band energies, 6 runs (10 atoms, 49 k-points): from 7 s (bands at 15 k-points) to 9 s (bands at 26 k-points) on 4 vCPUs (AMD EPYC), summing to 47 s.", "r²SCAN+rVV10+SOC single point with band energies, 2 runs (10 atoms, 25 k-points): 6 s (bands at 11 k-points) and 9 s (with a search for the band edges over many further k-points) on 16 vCPUs (AMD EPYC).", "Together these used 12 vCPU-minutes."]}}